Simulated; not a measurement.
{"formula": "C15H13NO4", "space_group": "P-1", "property": "effective masses", "method": {"name": "r²SCAN+rVV10 without spin–orbit coupling or phonons, as the bare bands' conductivity masses, averaged over each edge's carriers at 300 K", "program": "The DFT code and BoltzTraP2 26.3.1"}, "notes": ["A carrier's mass is the harmonic mean over directions.", "The distance to the next band is the least at one k-point, among the states within 0.1 eV of the edge.", "A density-of-states mass gives the effective density of states at 300 K, and can lie under the conductivity mass where a band isn't parabolic.", "Values are capped at 50 mₑ. A heavier mass is only rough, and the interpolation's noise can make it far too light.", "Coordinates of k are in the reciprocal axes of the conventional cell.", "The remaining notes are on the crystal's structure and ground state.", "In a crystal of molecules, the gap in r²SCAN+rVV10 was typically 35 to 45% narrower than by G₀W₀ in our tests."], "caution": "The crystal's structure or ground state is in some doubt; see the notes after the results.", "values": {"electron_mass_mₑ": 5.1, "electron_masses_by_direction_mₑ": {"at 8° from the normal to the bc plane": 1.9, "at 8° from [011]": 21, "at 6° from [01−1]": "over 50"}, "electron_density_of_states_mass_mₑ": 8.4, "effective_density_of_conduction_states_at_300_K_per_cm3": 6.1e+20, "conduction_bottom_at": "Γ", "distance_to_the_next_conduction_band_eV": 0.0, "hole_mass_mₑ": 8.0, "hole_masses_by_direction_mₑ": {"at 3° from a": 4.7, "at 4° from the normal to the ac plane": 8.0, "at 10° from c": 25}, "hole_density_of_states_mass_mₑ": 6.0, "effective_density_of_valence_states_at_300_K_per_cm3": 3.6e+20, "valence_top_at": "zone-boundary point k = (0, 0, 0.5)", "distance_to_the_next_valence_band_eV": 0.01}, "structure": {"cell": {"a": 6.394, "b": 9.963, "c": 10.247, "alpha": 110.79, "beta": 101.95, "gamma": 96.83}, "sites": [["C", "2i", 0.0339, 0.2335, 0.4841], ["C", "2i", -0.0022, 0.7421, 0.6523], ["C", "2i", 0.08, 0.21, 0.1163], ["C", "2i", 0.0706, 0.7082, 0.9153], ["C", "2i", 0.1185, 0.195, 0.249], ["C", "2i", 0.1229, 0.8683, 0.3619], ["C", "2i", 0.1492, 0.6605, 0.6844], ["C", "2i", 0.1396, 0.8407, 0.4927], ["C", "2i", 0.183, 0.6432, 0.8155], ["C", "2i", 0.2388, 0.2864, 0.5931], ["C", "2i", 0.255, 0.262, 0.7221], ["C", "2i", 0.4238, 0.3673, 0.5804], ["C", "2i", 0.3778, 0.5952, 0.1785], ["C", "2i", 0.4467, 0.321, 0.8358], ["C", "2i", 0.3876, 0.5736, 0.3072], ["H", "2i", 0.094, 0.1601, 0.8283], ["H", "2i", 0.1015, 0.6992, 1.0196], ["H", "2i", 0.2349, 0.1319, 0.2749], ["H", "2i", 0.2779, 0.0847, 0.0474], ["H", "2i", 0.2394, 0.6115, 0.6076], ["H", "2i", 0.3, 0.5793, 0.84], ["H", "2i", 0.2314, 0.5442, 0.0891], ["H", "2i", 0.2471, 0.5098, 0.3177], ["H", "2i", 0.4143, 0.3837, 0.4805], ["H", "2i", 0.4408, 0.9474, 0.5658], ["H", "2i", 0.4529, 0.3007, 0.9336], ["H", "2i", 0.365, -0.0519, 0.1761], ["H", "2i", 0.4379, 0.9506, 0.8247], ["O", "2i", 0.184, 0.1465, 0.0152], ["O", "2i", 0.2831, 0.9359, 0.3418], ["O", "2i", 0.3321, 0.8928, 0.5934], ["O", "2i", 0.4263, -0.0167, 0.1118], ["N", "2i", 0.0754, 0.1828, 0.737]], "relaxed_in": "r²SCAN+rVV10", "starting_structure": "a measured one from the Crystallography Open Database"}, "ground_state": {"method": "r²SCAN+rVV10", "program": "dft", "energy_above_hull_meV_per_atom": 165, "magnetic_order": "none"}, "notes_on_the_results": {"notes": ["Electrons, whose edge lies at Γ: 1.92 mₑ at 8° from the normal to the bc plane, 21.4 at 8° from [011] and 64 at 6° from [01−1], with a harmonic mean of 5.14. Their density-of-states mass, with all bands and valleys, is 8.41 mₑ. At the edge's own wavevector, the next band lies 0.08 eV higher. Among the states within 0.1 eV of the edge, that vertical distance falls to zero.", "The remaining notes are on the crystal's structure and ground state.", "The crystal's relaxation moved far from the starting structure.", "Its volume ends 9% smaller and its cell's a ends 8% shorter than in the measured structure from which it began. The calculation leaves out thermal and zero-point expansion."], "on_the_method": {"known_error": "We have no test on crystals of molecules or on bands as narrow as its electrons' and holes', whose masses depend strongly on the functional, and whose real carriers often hop as small polarons."}}, "run_times": {"this_property": ["r²SCAN+rVV10 single point with band energies, 6 runs (66 atoms, 16 k-points): from 10 s (bands at 1 k-point) to 92 s (bands at 320 k-points) on 16 vCPUs (Intel Xeon), summing to 4.9 min.", "BoltzTraP2, band interpolation and Boltzmann transport (66 atoms, 6 bands, 583 irreducible k-points): 7 s on 4 vCPUs (AMD EPYC).", "Together these used 79 vCPU-minutes."]}}